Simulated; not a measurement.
{"formula": "MgAl2Te4", "space_group": "P-42m", "property": "relaxed structure and formation energy", "method": {"name": "r²SCAN+rVV10", "program": "our DFT code"}, "notes": ["A learned potential took the relaxation's first steps, and DFT finished it. No distortion of lower symmetry was looked for, except any that an order of spins or orbitals brings, so the crystal may be unstable against one.", "The values with spin–orbit coupling rest on a further run, with no atom moved. All the others leave it out. In our tests on six compounds, our DFT code and VASP differed by 0.01 eV per atom on average in the coupling's effect on the formation energy.", "The hull is built from a list of measured and predicted phases of these elements, in the same method. Most of those were relaxed by a learned potential and then loosely by DFT, which in a few left the potential's cell as it was.", "The formation energy is relative to hcp Mg, fcc Al and trigonal Te.", "The gap in r²SCAN+rVV10 is typically 20 to 30% too narrow, by our tests.", "With spin–orbit coupling a gap in r²SCAN+rVV10 is usually too narrow, so it needn't be nearer the real one than the gap without."], "caution": "Some of these results are doubtful; see the notes after them.", "structure": {"cell": {"a": 5.962, "c": 6.309}, "sites": [["Mg", "1a", 0, 0, 0], ["Al", "2f", 0.5, 0, 0.5], ["Te", "4n", 0.2708, 0.2708, 0.2485]], "relaxed_in": "r²SCAN+rVV10", "before_relaxation": {"source": "a calculated one from the Alexandria database", "space_group": "P-42m", "cell": {"a": 6.024, "c": 6.41}, "sites": [["Mg", "1a", 0, 0, 0], ["Al", "2f", 0.5, 0, 0.5], ["Te", "4n", 0.2709, 0.2709, 0.2498]]}}, "values": {"formation_energy_eV_per_atom": -0.671, "energy_above_hull_meV_per_atom": 17, "cohesive_energy_eV_per_atom": 3.43, "band_gap_eV": 2.01, "gap_is_direct": false, "least_direct_gap_eV": 2.04, "density_g_per_cm3": 4.36, "volume_Å3_per_atom": 32.03, "magnetic_order": "none", "formation_energy_with_spin_orbit_eV_per_atom": -0.661, "band_gap_with_spin_orbit_eV": 1.83, "least_direct_gap_with_spin_orbit_eV": 1.83, "dimensions_of_bonding": 3, "is_polar": false, "nearest_neighbours_Å": {"Al–Te": 2.64, "Mg–Te": 2.77}, "neighbours": {"Mg": "4 Te at 2.77 Å [MgTe₄ tetrahedron]", "Al": "4 Te at 2.64 Å [AlTe₄ tetrahedron, angles 105 to 118°]", "Te": "2 Al at 2.64 Å and 1 Mg at 2.77 Å"}, "lowest_mixture_of_other_formulas": [{"formula": "Al2Te3", "space_group": "P2_1/c", "share_of_atoms": 0.714, "formation_energy_eV_per_atom": -0.526, "structure_is_from": "the Materials Project"}, {"formula": "MgTe", "space_group": "P6_3mc", "share_of_atoms": 0.286, "formation_energy_eV_per_atom": -1.029, "structure_is_from": "the Materials Project"}], "energy_above_that_mixture_meV_per_atom": -2}, "notes_on_the_results": {"notes": ["Through its 4 Te, Mg shares corners with 8 Al. Through its 4 Te, Al shares corners with 4 Mg and 4 Al (Al–Te–Al 106°).", "The crystal lies 17 meV per atom above another structure of this formula, one built by analogy with a form of ZnAl₂Te₄, in space group I-4. That structure has a formation energy of −0.688 eV per atom and 32.2 Å³ per atom, and is listed with 7 atoms in its primitive cell. On its own mesh of k-points, that structure's gap is 2.6 eV in r²SCAN+rVV10.", "No moments survive from a start with parallel spins.", "The band gap is indirect, from a point near k = (0.25, 0.25, 0) to Γ. The least direct gap lies at A. Here k is in the reciprocal axes of the conventional cell."], "on_the_method": {"known_error": "On compounds with a large volume per atom in our tests, it missed measured formation enthalpies by 0.06 eV per atom and volumes by 1.7% on average. Its competing phases and elements may have used any of our builds. Put on one zero, their energies agreed within 0.13 meV per atom in nine of ten, but about one magnetic run in fifty ended in another state."}}, "run_times": {"relaxation_and_ground_state": ["The learned potential PET-MAD, first guess at the structure, which DFT may not use (7 atoms): 13 s on 4 vCPUs (Intel Xeon).", "Our DFT code, r²SCAN+rVV10 single point, 3 runs (7 atoms): from 8 s (192 k-points) to 10 s (36 k-points, spin-polarised) on 4 vCPUs (AMD EPYC), summing to 26 s.", "Our DFT code, r²SCAN+rVV10 relaxation (7 atoms, 36 k-points, 5 steps): 13 s on 4 vCPUs (AMD EPYC).", "Our DFT code, r²SCAN+rVV10 single point with band energies, 3 runs (7 atoms, 48 k-points): from 7 s (bands at 7 k-points) to 11 s (bands at 55 k-points) on 4 vCPUs (AMD EPYC), summing to 27 s.", "Our DFT code, r²SCAN+rVV10+SOC single point with band energies, 2 runs (7 atoms, 36 k-points): 6 s (bands at 11 k-points) and 7 s (with a search for the band edges over many further k-points) on 16 vCPUs (AMD EPYC).", "Together these used 8.7 vCPU-minutes."]}}